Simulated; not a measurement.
{"formula": "Sr5GeSi2", "space_group": "I4/mcm", "property": "orbital make-up of the electronic states", "method": {"name": "r²SCAN, with Löwdin's projections of the states", "program": "our DFT code", "known_error": "In our tests on 61 crystals, our DFT code and VASP agreed within 0.05 eV on a centre and 1 point on a share nine times in ten, but another choice of orbitals often changes a share by 10 to 60% of itself, and typically moves a centre by 0.1 eV, or by 0.3 for an early metal's d and 0.7 for a metal's p."}, "notes": ["Our DFT code projects the states on free atoms' orbitals, made orthogonal by Löwdin's method, and our own script averages over energy, so counts and shares are approximate.", "A shell's centre is the mean energy of the middle 80% of its filled states, over all its element's atoms, and its marks are the means around their 10% and 90% points. Its count includes its share of the bonds, so a formally empty shell has one too.", "Energies are from the Fermi level, and states are counted down to −17 eV. A shell may have gaps between its marks, so its centre is a mean and needn't be a level. Weight in a distant band can pull a mark far out, and the centre too.", "Densities of states are of both spins, and are converged to about 5%, except beside narrow peaks and in dips. Those at the Fermi level are averaged over about 0.1 eV, so beside a steep edge they take in its tail.", "The rest of the states lies in shells that aren't named, such as most elements' outer s, or in no orbital, as between the atoms. Most metals' empty p shells aren't projected on, so their neighbours' counts and shares take in part of that weight.", "The empty d shell of Sr is projected on for the shares, and not for the counts.", "The d shell of Sr is wide enough to take in part of the neighbours' states, so its weight at the Fermi level can be too high."], "values": {"filled_shells": {"Ge 4s": {"electrons_per_atom": 1.7, "centre_eV": -7.36, "lower_mark_eV": -7.4, "upper_mark_eV": -6.7}, "Ge 4p": {"electrons_per_atom": 4.3, "centre_eV": -1.07, "lower_mark_eV": -2.0, "upper_mark_eV": -0.5}, "Si 3p": {"electrons_per_atom": 4.0, "centre_eV": -1.45, "lower_mark_eV": -3.4, "upper_mark_eV": -0.3}}, "states_at_the_fermi_level_per_eV_per_atom": 0.28, "mean_states_per_eV_per_atom_in_ranges_from_the_fermi_level": {"−1.5 to 0 eV": 0.85, "−0.3 to 0 eV": 0.68, "0 to 0.3 eV": 0.2, "0 to 1.5 eV": 0.42}, "shares_at_the_fermi_level_percent": {"Sr 4d": 47, "Si 3p": 35, "Ge 4p": 4, "the rest": 14}, "states_at_the_fermi_level_per_eV_per_atom_of_its_element": {"Sr 4d": 0.21, "Ge 4s": 0.005, "Ge 4p": 0.08, "Si 3p": 0.39}}, "structure": {"cell": {"a": 8.103, "c": 15.833}, "sites": [["Sr", "4c", 0, 0, 0], ["Sr", "16l", 0.1809, 0.6809, 0.1394], ["Ge", "4a", 0, 0, 0.25], ["Si", "8h", 0.3925, 0.8925, 0]], "relaxed_in": "r²SCAN", "starting_structure": "a calculated one from the Alexandria database"}, "ground_state": {"method": "r²SCAN", "program": "our DFT code", "energy_above_hull_meV_per_atom": 1, "magnetic_order": "none"}, "notes_on_the_results": {"notes": ["Within 1.5 eV of the Fermi level the density of states, per eV and atom and averaged over about 0.1 eV, is highest (1.27) at −0.30 eV. It stays above half of that from −0.47 to −0.18 eV. Within 1.5 eV of the Fermi level it is lowest (0.18) at +0.90 eV."]}, "run_times": {"this_property": ["Our DFT code, r²SCAN single point with density of states, 2 runs (16 atoms, 5×5×5 k-mesh, 9×9×9 k-mesh for the density of states): 31 to 35 s each on 16 vCPUs (AMD EPYC).", "Of these, the runs added for the analysis of the shells (methods run: r²SCAN) used 8.3 vCPU-minutes.", "Of these, the runs added for the analysis of the Fermi level (methods run: r²SCAN) used 9.3 vCPU-minutes.", "A calculation may also rest on runs that weren't added for it."]}}